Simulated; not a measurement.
{"material": "AgAl with Bi on 2 of 10 Al sites", "family": "alloyed compounds of solder joints and wire bonds", "design": {"compound": "AgAl", "pad_additive": "none", "pad_percent": 40, "solder_additive": "Bi", "solder_percent": 20}, "formula": "Ag5Al4Bi", "started_from": "a structure of the plain compound from a list of calculated crystals, which a learned potential may have relaxed", "space_group_of_that_start": "R-3m", "method": "r²SCAN, at 0 K, with the cell and atoms relaxed and without spin–orbit coupling", "check_against_measurements": {"summary": "For plain compounds the change of volume passed its check against diffraction, where differences between two missed by 1.6 percentage points (root mean square, 106 crystals), or 2.1 for those of Fe and Co (19). So did an additive's effect on it in alloys without Fe or Co, missing by 0.8 in 10 series. The heat was compared with calorimetry on 52 crystals, and on 11 additions, whose effects it missed by 3.7 kJ for each mole of atoms, against a bar of 2.5, and the energy above rivals is unchecked.", "properties": {"change of volume": {"bar": "missed, with an error in an additive's effect of 1.01 percentage points in alloys with Fe or Co, the only ones that missed, against a bar of 1 and 1.7 for predicting no change", "least_change_taken_as_resolved": "2.2 percentage points"}, "heat of reaction": {"bar": "missed, with an error in a change of 11 kJ for each mole of atoms, against a bar of 8 and 27 for predicting no change", "least_change_taken_as_resolved": "11.1 kJ/mol of atoms"}}}, "warnings": "The compound is in the lowest of the ordered structures that were tried, which isn't always the one that is known, and it may form only when hot or under pressure. Most measured compounds of Cu, Ni, Fe and Co give out more heat than is calculated, so a positive heat needn't mean that one doesn't form. The rivals are the elements and a list of binary compounds, calculated in the same way, with no solid solutions or ternary compounds. Phonons aren't tested.", "volume_change_on_forming_from_the_solid_elements_percent": 0.11, "heat_of_formation_kJ_per_mole_of_atoms": 8.07, "energy_above_its_rivals_kJ_per_mole_of_atoms": 9.92, "rivals_lowest_mixture_by_shares_of_the_atoms": {"Ag": 0.1, "Bi": 0.1, "AgAl": 0.8}, "largest_move_of_an_atom_on_relaxing_angstrom": 0.76, "largest_strain_of_the_cells_shape_percent": 10.8, "passes_the_test_of_stability": false, "test_of_stability": "On relaxing, no atom moves by over 0.6 Å and the cell's shape strains by at most 12%. The crystal also lies at most 5 kJ for each mole of atoms above its rivals, or, if the compound without additives already lies above its own rivals, at most 5 kJ more than that.", "volume_cubic_angstrom_per_atom": 18.715, "density_g_per_cm3": 7.597, "structure_before_relaxing": {"cell_angstrom": [[5.2947, 0.0, 0.0], [2.6474, 7.6423, 0.0], [1.7649, 3.0569, 9.2068]], "symbols": ["Al", "Al", "Ag", "Ag", "Al", "Al", "Ag", "Ag", "Al", "Bi", "Ag", "Ag", "Al", "Al", "Ag", "Ag", "Bi", "Al", "Ag", "Ag"], "fractional_positions": [[0.14994, 0.44983, 0.12542], [0.05006, 0.15017, 0.87458], [0.94883, 0.8465, 0.63374], [0.25117, 0.7535, 0.36626], [0.94994, 0.84983, 0.12542], [0.85006, 0.55017, 0.87458], [0.74883, 0.2465, 0.63374], [0.05117, 0.1535, 0.36626], [0.74994, 0.24983, 0.12542], [0.65006, 0.95017, 0.87458], [0.54883, 0.6465, 0.63374], [0.85117, 0.5535, 0.36626], [0.54994, 0.64983, 0.12542], [0.45006, 0.35017, 0.87458], [0.34883, 0.0465, 0.63374], [0.65117, 0.9535, 0.36626], [0.34994, 0.04983, 0.12542], [0.25006, 0.75017, 0.87458], [0.14883, 0.4465, 0.63374], [0.45117, 0.3535, 0.36626]]}, "structure_after_relaxing": {"cell_angstrom": [[5.6399, 0.3367, -0.1088], [3.3208, 7.904, -0.0405], [1.8647, 3.2269, 8.586]], "symbols": ["Al", "Al", "Ag", "Ag", "Al", "Al", "Ag", "Ag", "Al", "Bi", "Ag", "Ag", "Al", "Al", "Ag", "Ag", "Bi", "Al", "Ag", "Ag"], "fractional_positions": [[0.14107, 0.5038, 0.10469], [-0.01891, 0.15053, 0.87315], [1.04973, 0.7524, 0.66603], [0.30922, 0.6633, 0.39722], [1.01891, 0.84947, 0.12685], [0.85893, 0.4962, 0.89531], [0.69078, 0.3367, 0.60278], [-0.04973, 0.2476, 0.33397], [0.68947, 0.23883, 0.11933], [0.62793, 0.99241, 0.82035], [0.59563, 0.68842, 0.62623], [0.86011, 0.60232, 0.34817], [0.58771, 0.57845, 0.14817], [0.41229, 0.42155, 0.85183], [0.22114, 0.05232, 0.61185], [0.77886, 0.94768, 0.38815], [0.37207, 0.00759, 0.17965], [0.31053, 0.76117, 0.88067], [0.13989, 0.39768, 0.65183], [0.40437, 0.31158, 0.37377]]}, "additives_sites": "One ordered arrangement, the lowest that the learned potential PET-MAD found on relaxing candidates. It also gave the starting volume.", "unused_percentage": "Where the design's additive is \"none\", nothing is added, and the percentage beside it has no effect.", "run_times": ["search of arrangements with the learned potential PET-MAD (20 atoms): 55 s on 16 vCPUs (AMD EPYC).", "r²SCAN relaxation of the cell, 2 runs (20 atoms): 615 to 830 s each on 16 vCPUs (Intel Xeon).", "r²SCAN bands in the DFT code (20 atoms): 112 s on 16 vCPUs (Intel Xeon)."]}